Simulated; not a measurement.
{"step": "Ir(acac)3* → Ir(acac)2* + acac*", "covered_by": "B*, 37 in the cell, or 23.0 a nm²", "abbreviations": {"acac": "acetylacetonate, C5H7O2"}, "face": "Ir(111)", "about": "Part of a network of reactions for the thermal atomic layer deposition of Ir on itself. In rev-vdW-DF2's tests of this slab with Cl, CO and an adatom, a finer k-mesh than the energies' moved an energy of adsorption by up to 0.02 eV (1.0%), a wider cell (where the site was the same) by 0.05 eV (2.3%), and more held layers by 0.06 eV (2.9%), where the percentages are of those energies' mean size.", "method": "Plane-wave PAW DFT in our DFT code. rev-vdW-DF2 made the structures and vibrations, from starts that learned potentials proposed, and r²SCAN+rVV10, optB88-vdW and RPBE are single points on those structures. optB88-vdW is close kin to rev-vdW-DF2, so their agreement shows little. RPBE has no dispersion, so it binds large fragments too weakly, to the slab and to each other. A star marks what is adsorbed. Energies are electronic, with no zero-point energy unless they say so. PET-MAD ran with D3 dispersion. The slab is Ir150, with its lowest 100 atoms held, in a cell of 1.61 nm² by 35 Å, with a dipole correction. Its k-mesh is 2×2 shifted for structures and 3×3 shifted for energies, which are extrapolated from a Gaussian smearing of 0.2 eV. Each energy had a search for lower electronic states. rev-vdW-DF2's also tested for a magnet, and the other methods have spin only where it found one. In a bond or a structure the slab's atoms are marked (s) and the layer's (l), and z is from the slab's highest atom under the layer alone. Atoms count as bonded within 1.22 times the sum of their covalent radii plus 0.1 Å, and hollows of different stacking aren't told apart. Wavenumbers are with the slab held still, so by the reduced mass the stretch of a bond to one of its atoms is too low, by up to about half where that atom is much the lighter. The layer is held still too, so the stretch of a heavy atom's bond to one of its light atoms can be several times too low. The layer serves as the surface. Its atoms stay near their places in the lowest arrangement found in which all touch the slab, and none of the slab's moves by over about 1.8 Å. Each energy is taken against that layer alone. Whatever the equation names is added to the whole layer. Whether such a layer would form, or last at a process's temperature, isn't tested here. Each reactant and product is at its lowest found, in a cell of its own with the whole layer. But Ir(acac)3* was sought by landing the free molecule, so a lower form may lie behind a barrier. A path may pass through such a form, and the values still count from the given one.", "the_layer_alone_in_rev-vdW-DF2": {"copies_by_their_bonds": {"B to 2 Ir": 13, "B to 3 Ir": 13, "B to 1 Ir": 10, "no bond to the slab": 1}, "contacts_of_bonding_length_between_copies": {"B–B": 57}}, "search": "The learned potential PET-MAD began 64 scans, and refined the lowest. DFT tried 2 of its lowest paths, and a lower one may exist. Moves between sites are taken to be faster than the step.", "known_errors": ["Against 15 barriers of small molecules on Ru, Rh, Ir and NiAl, derived from measurements (three are those of functionals that match molecular beams, one of them RPBE), the mean absolute error was 0.41 eV (46% of the mean size) in rev-vdW-DF2, 0.50 (55%) in r²SCAN+rVV10, 0.35 (39%) in optB88-vdW and 0.16 (18%) in RPBE. On average rev-vdW-DF2 put the 7 from the gas 0.56 eV (77%) too low, the 5 splittings on the surface 0.29 eV (31%) too low and the 3 recombinations 0.28 eV (22%) too high. In rev-vdW-DF2, 29 differences between them of over 0.2 eV (0.87 on average) were 58% off, and 86% had the right sign. So rev-vdW-DF2 missed our pass mark (0.2 eV and 25%, with differences under 50% off and 85% right in sign). RPBE met it. Trends between faces are barely tested. No measured case had a halogen, a precursor or a large ligand, or was on Mo or a silicide.", "In all 26 whole reactions that were checked against tabulated enthalpies (of metal halides, carbonyls and RuO₄), all four methods put the way from the gaseous precursor to the film too far uphill, by a mean 1.6 to 1.9 eV a molecule (47% to 57% of the mean size). Their spread doesn't show this error, and how it's shared among the steps is unknown.", "That check is of clean faces. Among spectators only two values were checked, water's binding among O on Ru and CO's barrier to burning among O on Rh (with 0.44 of a layer, against the measured 0.5), and the mean absolute error was 0.18 eV (20% of the mean size) in rev-vdW-DF2, 0.33 (37%) in r²SCAN+rVV10, 0.18 (21%) in optB88-vdW and 0.27 (30%) in RPBE. These are too few for a pass.", "A lower arrangement may exist. A fragment that is no step's reactant has seldom had such a start.", "Of 161 random states and tops on covered faces, a search twice as long from another seed found one lower by over 0.1 eV for 29 (18%), by 1.12 eV at most, and only a higher one for 25. It found one for 1 of the 2 that had none.", "In 14 random cases with no spin in the narrower cells, VASP's r²SCAN+rVV10 gave the saddles' heights over their two ends within 0.008 eV of this program's on average (1.0% of their mean size), and 0.04 eV at worst."], "outcome": "On the lowest proposed path DFT couldn't converge this step's saddle, so the barrier is only an estimate, which may be too high or too low. The top is no stationary point: DFT relaxed it with its reacting coordinates held where PET-MAD's path was highest, and with springs on any other bond within the adsorbate that was about to part. Its distances from the slab were held too, as a first relaxation slid away from that point or was otherwise unsound. ", "top_above_the_reactants_eV": {"clean": {"rev-vdW-DF2": 1.4, "r²SCAN+rVV10": 1.53, "optB88-vdW": 1.24, "RPBE": 1.28}}, "top_above_the_free_molecule_eV": {"clean": {"rev-vdW-DF2": -0.82, "r²SCAN+rVV10": -1.52, "optB88-vdW": -0.98, "RPBE": 2.8}}, "in_rev-vdW-DF2": {"apart": {"Ir(acac)3*": "C to 1 B"}, "at_the_top": {"bonds_to_the_slab_Å": {"O29–B(l)": [1.5]}, "own_bonds_Å": {"C2–C6": 1.51, "Ir1–O7": 2.21, "C6–O7": 1.28, "C6–C8": 1.41, "C8–C10": 1.39, "C10–C11": 1.5, "Ir1–O15": 2.06, "C10–O15": 1.29, "C16–C20": 1.5, "Ir1–O21": 2.02, "C20–O21": 1.27, "C20–C22": 1.42, "C22–C24": 1.37, "C24–C25": 1.48, "Ir1–O29": 2.09, "C24–O29": 1.35, "C30–C34": 1.5, "Ir1–O35": 2.11, "C34–O35": 1.29, "C34–C36": 1.41, "C36–C38": 1.38, "C38–C39": 1.5, "Ir1–O43": 2.01, "C38–O43": 1.29}, "bader_charge_e": -0.09, "bader_charges_e": {"Ir1": 1.47, "C2": 0.0, "C6": 0.78, "O7": -1.06, "C8": -0.05, "C10": 0.71, "C11": 0.02, "O15": -1.05, "C16": 0.02, "C20": 0.79, "O21": -1.04, "C22": 0.0, "C24": 0.54, "C25": 0.01, "O29": -1.24, "C30": 0.0, "C34": 0.73, "O35": -1.04, "C36": -0.03, "C38": 0.69, "C39": 0.03, "O43": -1.05}, "work_function_eV": {"the_layer_alone": 5.33, "with_it": 3.45}, "wavenumbers_cm-1": "79i 25 29 37 45 52 56 61 65 71 84 90 100 117 124 135 141 147 151 168 176 181 188 204 207 214 236 246 261 267 269 281 288 305 343 365 404 427 442 452 454 496 523 524 532 575 603 625 631 642 655 666 676 707 741 771 799 916 920 924 928 940 949 986 990 991 1003 1004 1006 1008 1011 1013 1013 1015 1019 1167 1171 1187 1250 1255 1262 1327 1332 1340 1345 1346 1348 1353 1369 1382 1397 1405 1407 1410 1412 1417 1419 1421 1424 1430 1431 1436 1492 1494 1507 1537 1560 1593 2895 2929 2933 2948 2953 2956 2961 2997 2999 3004 3011 3017 3036 3043 3047 3053 3058 3058 3098 3108 3121"}}, "notes": ["Ir(acac)3* is taken as it lands from the gas, with no full bond from its Ir to the slab. A form with one may be much lower, and may be the one in which it lands on another face.", "On the clean face, the reactants are still whole on both sides of the saddle, so it only changes how they're bound.", "The two faces' tops are bound in unlike ways, so their difference includes a change of path."], "run_times": ["a search for a fragment's layers with the learned potential PET-MAD (188 atoms): 7,810 s on 16 vCPUs (Intel Xeon).", "anneals by molecular dynamics, and relaxations with a learned potential, and not DFT (187 atoms): 65 s on one shared H100.", "relaxations with a learned potential, and not DFT (187 atoms): 2 s on one shared H100.", "rev-vdW-DF2 relaxation of a slab in our DFT code, 4 runs (187 atoms): 374 to 954 s each on 16 vCPUs (AMD EPYC, Intel Xeon).", "a run of our DFT code that needed more memory, 2 runs (187 atoms): 269 to 1,007 s each on 16 vCPUs (AMD EPYC, Intel Xeon).", "rev-vdW-DF2 single point on a slab in our DFT code, with a search for lower electronic states, 2 runs (187 to 230 atoms): 1,447 to 2,586 s each on 32 vCPUs (AMD EPYC, Intel Xeon).", "a search for a fragment's poses with the learned potential PET-MAD (230 atoms): 5,298 s on 16 vCPUs (Intel Xeon).", "a search for a step's saddles with the learned potential PET-MAD (230 atoms): 14,223 s on 16 vCPUs (AMD EPYC).", "rev-vdW-DF2 search for a saddle and its ends in our DFT code, with the learned potential PET-MAD choosing the steps, 2 runs (230 atoms): 14,886 to 17,008 s each on 32 vCPUs (AMD EPYC).", "a run of our DFT code that needed more memory (187 atoms): 1,095 s on 32 vCPUs (AMD EPYC).", "rev-vdW-DF2 single point on a slab in our DFT code, with a search for lower electronic states (187 atoms): 1,172 s on 60 vCPUs (AMD EPYC).", "r²SCAN+rVV10 single point on a slab in our DFT code, with a search for lower electronic states (187 atoms): 5,105 s on 16 vCPUs (Intel Xeon).", "optB88-vdW single point on a slab in our DFT code, with a search for lower electronic states (187 atoms): 277 s on 16 vCPUs (AMD EPYC).", "RPBE single point on a slab in our DFT code, with a search for lower electronic states (187 atoms): 345 s on 16 vCPUs (AMD EPYC).", "rev-vdW-DF2 single point on a slab in our DFT code, with a search for lower electronic states (187 atoms): 758 s on 16 vCPUs (Intel Xeon).", "rev-vdW-DF2 relaxation of a held top in our DFT code, with the learned potential PET-MAD choosing the steps, 2 runs (230 atoms): 507 to 1,073 s each on 16 vCPUs (AMD EPYC, Intel Xeon).", "r²SCAN+rVV10 single point on a slab in our DFT code, with a search for lower electronic states (230 atoms): 702 s on 32 vCPUs (AMD EPYC).", "optB88-vdW single point on a slab in our DFT code, with a search for lower electronic states (230 atoms): 563 s on 32 vCPUs (Intel Xeon).", "RPBE single point on a slab in our DFT code, with a search for lower electronic states (230 atoms): 175 s on 32 vCPUs (AMD EPYC).", "rev-vdW-DF2 force constants of an adsorbate by finite differences in our DFT code, 8 runs (230 atoms): 2,171 to 7,455 s each on 16 vCPUs (AMD EPYC, Intel Xeon)."]}